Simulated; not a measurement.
{"formula": "BeZnSn2As4", "space_group": "I-4", "property": "point defect", "of": {"defect": "As vacancy"}, "method": {"name": "HSE06 supercell at one k-point, with the atoms held where r²SCAN left them after a search in PBEsol, and corrected for its size", "program": "VASP 6.6.1, with our DFT code for the band gap and the permittivities, our DFT code for the step to the valence-band top, and pydefect 0.10.1 for the correction", "known_error": "Seven anion vacancies' levels were 0.5 eV from measured ones on average. Any check of this hybrid's levels against measurement, here or in the notes, used r²SCAN's step from the supercell's highest filled level to the valence-band top. None was repeated with the hybrid's own step, which is used here. That step is calculated in our DFT code, and is taken to be the same in VASP."}, "notes": ["Charges from +3 to −1 were calculated, in a supercell of 48 atoms whose images lie 10.7 Å apart. There, at one mean-value k-point, away from Γ, VASP relaxed twelve defect structures with PBEsol, and then, with r²SCAN, the best at each charge that the defect held. A relaxation stops, often at its first step in the second functional, once it is predicted to gain under 4 meV more in the first or 8 meV in the second, and that gain is counted. One that runs out of steps may have up to 50 meV left. The size correction (after Kumagai and Oba) uses a static permittivity of 14.3 to 14.4 by axis.", "The remaining notes are on the crystal's structure and ground state.", "With spin–orbit coupling a gap in r²SCAN is usually too narrow, so it needn't be nearer the real one than the gap without."], "structure": {"cell": {"a": 5.73, "c": 11.554}, "sites": [["Be", "2a", 0, 0, 0], ["Zn", "2c", 0, 0.5, 0.25], ["Sn", "2b", 0, 0, 0.5], ["Sn", "2d", 0, 0.5, 0.75], ["As", "8g", 0.2119, 0.2362, 0.1197]], "relaxed_in": "r²SCAN", "starting_structure": "a calculated one from the Open Quantum Materials Database"}, "values": {"host_band_gap_eV": 1.15, "stable_charges": [1, 0, -1], "transition_levels": [{"charges": "+1/0", "above_valence_band_eV": 0.25, "below_conduction_band_eV": 0.9}, {"charges": "0/-1", "above_valence_band_eV": 0.54, "below_conduction_band_eV": 0.61}]}, "ground_state": {"method": "r²SCAN", "program": "our DFT code", "energy_above_hull_meV_per_atom": 5, "magnetic_order": "none"}, "notes_on_the_results": {"notes": ["VASP then ran HSE06 on three of the defect's structures and on the perfect cell, with the atoms held. Those are the states that were stable in r²SCAN or might become so, and the hybrid hasn't tested any other charge. The valence-band top is the perfect cell's highest level, moved by HSE06's own step from its k-point to the true top, and the gap of 1.2 eV is HSE06's by our DFT code. These values leave out spin–orbit coupling, which narrows the ground state's gap by 0.11 eV. The step from the perfect cell's highest filled level to the valence-band top is 0.55 eV, by two HSE06 runs in our DFT code on r²SCAN's structures: the perfect supercell at its one k-point, and the crystal's own cell on a k-mesh. Having only one k-point shifts that level, usually downwards through the exact exchange, and counting the step from it cancels that error.", "As the Fermi level rises through the gap, the defect's charge goes from +1 to 0, then −1. (+1/0) lies 0.25 eV above the valence-band top and 0.90 eV below the conduction-band bottom. (0/−1) lies 0.54 eV above the valence-band top and 0.61 eV below the conduction-band bottom.", "Counting from the valence-band top, the study from r²SCAN's energies, in the same gap, has (+1/0) at 0.19 eV; (0/−1) at 0.54 eV.", "At a charge of +1, its nearest Be (at first 2.28 Å away) moves about 0.55 Å outwards, its nearest Zn (at first 2.45 Å away) moves about 0.4 Å outwards, and its 2 nearest Sn (at first 2.62 Å away) move about 0.25 Å inwards. At a charge of 0, with one unpaired electron and 66% of the atoms' spin on two Sn and two As, its nearest Be (at first 2.28 Å away) moves about 0.5 Å outwards, its nearest Zn (at first 2.45 Å away) moves about 0.35 Å outwards, and its 2 nearest Sn (at first 2.62 Å away) move about 0.4 Å inwards. At a charge of −1, its nearest Be (at first 2.28 Å away) moves about 0.5 Å outwards, its nearest Zn (at first 2.45 Å away) moves about 0.25 Å outwards, and its 2 nearest Sn (at first 2.62 Å away) move about 0.45 Å inwards.", "The remaining notes are on the crystal's structure and ground state.", "At its size, the gap in r²SCAN is typically 20 to 40% too narrow, by our tests, and can be under half the real one."]}, "run_times": {"this_property": ["Our DFT code, r²SCAN single point (8 atoms, 4×4×4 k-mesh): 10 s on 4 vCPUs (Intel Xeon Platinum 8488C).", "Our DFT code, HSE06 single point with band energies (8 atoms, 75 k-points, bands at 2 k-points): 56 s on 16 vCPUs (AMD EPYC).", "Our DFT code, r²SCAN single point with band energies (8 atoms, 5×5×5 k-mesh, bands at 4 k-points): 11 s on 4 vCPUs (Intel Xeon Platinum 8488C).", "Our DFT code, r²SCAN DFPT Γ-point phonons, permittivity and Born charges with their ground state (8 atoms, 200 k-points, further k-points of its own for the field's response): 5.3 min on 4 vCPUs (Intel Xeon 6975P-C).", "pydefect, finite-size charge corrections, 13 runs: 2 to 3 s each on 4 vCPUs, summing to 28 s.", "Our DFT code, HSE06 single point of the perfect supercell for the step to the valence-band top (48 atoms, 1 k-point): 10 s on 16 vCPUs (Intel Xeon).", "Our DFT code, HSE06 single point with band edges for the step to the valence-band top (8 atoms, 125 k-points): 10 s on 16 vCPUs (Intel Xeon).", "Its runs, timed or not, include those on the perfect crystal, and the semilocal search for the defect's structures."]}}